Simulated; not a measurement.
{"formula": "Lu2MnTiO6", "space_group": "P2_1/c", "property": "effective masses", "method": {"name": "r²SCAN+U without spin–orbit coupling or phonons, as the bare bands' conductivity masses, averaged over each edge's carriers at 300 K", "program": "The DFT code and BoltzTraP2 26.3.1"}, "notes": ["A carrier's mass is the harmonic mean over directions.", "The distance to the next band is the least at one k-point, among the states within 0.1 eV of the edge.", "r²SCAN puts lutetium's filled 4f level too high, so it may form the valence top here or mix into it, where a real crystal's doesn't.", "The moments are held in their order, which a real crystal may have lost at 300 K. Another order, even of nearly the same energy, can halve or double a heavy mass.", "Values are capped at 50 mₑ. A heavier mass is only rough, and the interpolation's noise can make it far too light.", "These masses can depend strongly on the U, and with the same U two codes differed by a quarter in one of our tests. Real carriers in such a crystal may hop as small polarons, which are left out.", "The remaining notes are on the crystal's structure and ground state.", "In our tests on oxides of divalent Mn or Ni, the gap in r²SCAN with a U was mostly too narrow, by up to 1.8 eV.", "r²SCAN+U can choose the wrong magnetic order, or give one to a crystal that really has none."], "caution": "Some of these results are doubtful; see the notes after them.", "values": {"electron_mass_mₑ": 4.0, "electron_masses_by_direction_mₑ": {"at 9° from [10−1]": 3.5, "along b": 3.7, "at 27° from [101]": 5.4}, "electron_density_of_states_mass_mₑ": 3.0, "effective_density_of_conduction_states_at_300_K_per_cm3": 1.3e+20, "distance_to_the_next_conduction_band_of_its_spin_eV": 0.06, "hole_mass_mₑ": 8.7, "hole_masses_by_direction_mₑ": {"along a": 3.3, "along b": 45, "normal to the ab plane": "over 50"}, "hole_density_of_states_mass_mₑ": 12, "effective_density_of_valence_states_at_300_K_per_cm3": 1e+21, "distance_to_the_next_valence_band_of_its_spin_eV": 0.0}, "structure": {"cell": {"a": 5.25, "b": 5.606, "c": 9.301, "beta": 123.56}, "sites": [["Lu", "4e", 0.2209, 0.0689, 0.745], ["Mn", "2a", 0, 0, 0], ["Ti", "2d", 0.5, 0, 0.5], ["O", "4e", 0.1386, 0.1815, 0.4391], ["O", "4e", 0.2468, 0.7064, 0.4225], ["O", "4e", 0.4002, 0.061, 0.2647]], "relaxed_in": "r²SCAN+U (U = 1.7 eV on Mn and 1.4 eV on Ti)", "starting_structure": "a calculated one from the Open Quantum Materials Database"}, "ground_state": {"method": "r²SCAN+U", "program": "dft", "energy_above_hull_meV_per_atom": 16, "magnetic_order": "antiferromagnetic"}, "notes_on_the_results": {"notes": ["Holes: 3.26 mₑ along a, 44.8 along b and 66 normal to the ab plane, with a harmonic mean of 8.72. Their density-of-states mass, with all bands and valleys, is 11.9 mₑ. At the edge's own wavevector, the next band of its spin lies 0.04 eV lower. Among the states within 0.1 eV of the edge, that vertical distance falls to zero.", "The magnetic cell is twice as large as the crystal's primitive cell. That folds the bands, so the next band can be the same one, brought from another wavevector."], "on_the_method": {"known_error": "We have no test on magnets or on bands as narrow as its electrons' and holes', whose masses depend strongly on the functional and the U, and whose real carriers often hop as small polarons."}}, "run_times": {"this_property": ["r²SCAN+U single point with band energies, 9 runs (40 atoms, 96 k-points, spin-polarised): from 54 s (bands at 1 k-point) to 6.9 min (bands at 160 k-points) on 16 vCPUs, summing to 38 min.", "BoltzTraP2, band interpolation and Boltzmann transport (40 atoms, 32 bands, 399 irreducible k-points): 7 s on 4 vCPUs (Intel Xeon).", "Together these used 10 vCPU-hours."]}}